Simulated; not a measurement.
{"series": "Guests put into the same voids of amorphous Cu₅₀Zr₅₀, in which only the guest changes", "guest": "Y", "host": "amorphous Cu₅₀Zr₅₀", "what": "One extra Y atom, put in turn into each cell's roomiest void and the roomiest that lies 4.5 Å or more from that, and the lowest way that was found out of the place in which it comes to rest. That can be the site of a host atom, which it has pushed away. These are single hops, often uphill or with neighbours moving too, and not a path across the film.", "method": "Plane-wave PAW DFT in our DFT code, in neutral cells at the host's own lattice, with a Gaussian smearing of 0.1 eV and no vibrational terms. r²SCAN relaxed the atoms to about 0.025 eV/Å, and ran climbing-image elastic bands to 0.06, at the one k-point (¼, ¼, ¼) and without the program's default test that a top has only one unstable direction. Its energies are single points with a search for lower electronic states, on a shifted 2×2×2 mesh, with a smooth cutoff centred on 510 eV, and are extrapolated to no smearing. PBEsol and RPBE have the same structures, scaled to the host's volume in that functional, with no relaxation or search of their own, so a very low barrier can come out negative. They start from r²SCAN's state, or for a foreign guest from V to Ni afresh, with a moment on it.", "search": "The learned potential PET-MAD-S 1.6 let the guest fall, up to six times, to any lower state that it found within 2 Å or behind a barrier under 0.3 eV. It then pulled it in up to 16 directions until it rested in a well 2 Å or more away, and relaxed up to six of those paths. r²SCAN ran up to four of the lowest. From r²SCAN's start, another learned potential then made bands to up to 32 points around the guest, and r²SCAN ran up to three of the lowest. Where r²SCAN met a lower start, both searches proposed again from there, for up to six rounds in all. r²SCAN's lowest band from the last start that moves the guest 1.8 Å or more is given, with any that ends in a well preferred.", "definitions": "The solution energy is the cell's with the guest, less the host's and that of an atom of the guest's element. Where the host relaxed to a lower state once the guest was taken out, that state is the reference (host_settled_by_eV). The barrier is the path's top over its start, and the top over the element is the sum of those two. Any settling of the glass along the path counts in its top and end. An element's reference is its crystal, relaxed in each functional: hexagonal close-packed Y (μB an atom: 0.7 in r²SCAN, though the real metal is no magnet). A rate is (kT/h) exp(−barrier/kT), with that prefactor assumed, for a guest that is already at the start. It ignores the hop back, and so is no rate of diffusion. Neighbours lie within 0.45 Å of the sum of the two covalent radii. Charges and volumes are Bader's, and are null where the program warned of unstable basins at or beside the guest, and for Be, whose charges proved erratic. Moments are Hirshfeld's, and in a host that is otherwise no magnet a small one on the cell alone may be an artefact. atoms_near lists those within 3.6 Å of the guest, by their x, y and z from it in Å. band is at the one k-point, and gives each image's distance of the guest from its start in Å, and its energy in eV. Of the other bands, an unfinished one was usually stopped as too high, so its top is no saddle, and one to no well ends under 0.05 eV below its top. band's_warnings are the program's own codes. estimated_change_at_a_relaxed_volume_eV comes from the pressures and the bulk modulus, and isn't included in any value.", "lab_check": "This missed its check. In 16 scored cases in glasses of metals alone, the main method's mean barrier was on average 48% from the measured activation energy of diffusion (Hahn et al., 1987; Dörner and Mehrer, 1991; Sharma et al., 1994; Faupel et al., 2003; Rigoni et al., 2024), and too low in all, where our mark was 20%. So these single hops' barriers and rates shouldn't be taken for those of long-range diffusion. Changes between guests in one glass were off by a mean of 0.18 eV, or 65% of their measured size, and 8 of the 8 over 0.3 eV had the right sign. Ag's mean barrier in CuZr was 32% over a doubtful measurement that we had set aside beforehand. No solution energy was checked.", "known_errors": "Sites differ, so in nitrides and carbides a case's mean solution energy has a standard error of about 0.24 eV (34% of its typical size), and its mean barrier one of 0.23 eV (18%). In other hosts those are 0.16 eV (26%) and 0.18 eV (16%). A missed path leaves a barrier too high, and a missed site leaves a solution energy too high and usually its barrier too low. A settling of the glass that no run exposed counts as binding, and leaves a solution energy too low. The later rounds of the search lowered the first round's top by over 0.1 eV in 161 of 791 voids. In 5% of hops the motion across the top is chiefly the host's, so the barrier of the guest's own step may differ. In 15 cases, a search twice as hard from another seed moved 90 solution energies by a mean of 0.24 eV (31% of their mean size): 22 down and 14 up by over 0.1 eV, and at worst by 2.0. It moved 88 barriers by a mean of 0.29 eV (22% of their mean size): 22 down and 24 up by over 0.1 eV, and at worst by 2.5. It moved those 15 cases' mean barriers by a mean of 0.16 eV (12% of their mean size). Going from the one k-point to the mesh moved 1309 barriers of voids and vacancies by a mean of 0.05 eV (5% of their mean size), and a 3×3×3 mesh then moved 16 voids' barriers by a mean of 0.02 eV (1% of their mean size). VASP's r²SCAN, on the same structures, differed from 23 barriers by a mean of 0.005 eV (0.5% of their mean size). The test of a top's order left 13 voids' barriers unchanged, 12 of them in metallic glasses. Three more, in trial cells of nitrides, gave no comparison, as the repeat found a lower start. No larger cell was tried.", "the_host": {"cells": "3 periodic cells with no surface, chosen from four or five for a low energy and no strong Bragg peak, though so small a cell can be partly ordered or demixed. Learned potentials quenched them from the melt (NEP89, under 1 GPa, at about 1 and 6 K/ps). The learned PET-MAD-S 1.6 annealed each briefly and kept whichever of 530 or more local disturbances, swaps of unlike atoms among them, lowered it, and r²SCAN relaxed it to about zero stress. Such a glass can still settle further, and a deposited film can be more porous, less pure or crystalline.", "atoms_in_a_cell": {"Cu": 50, "Zr": 50}, "in_r²SCAN_without_spin": {"density_g_cm3": 7.39, "one_cell's_rough_bulk_modulus_GPa": 120, "states_at_the_Fermi_level_per_eV_and_atom": 0.82}}, "over_the_voids": {"solution_energy_eV": {"count": 6, "r²SCAN's_range": [0.53], "r²SCAN's_standard_error": 0.12, "methods'_agreement_beyond_0.05_eV": {"on_each_member's_sign": {"agree": 6, "disagree": 0}, "on_each_pair's_order": {"agree": 13, "disagree": 0, "too_close_to_tell": 2}}}, "barrier_eV": {"count": 6, "r²SCAN's_range": [0.87], "r²SCAN's_standard_error": 0.27, "methods'_agreement_beyond_0.05_eV": {"on_each_member's_sign": {"agree": 6, "disagree": 0}, "on_each_pair's_order": {"agree": 13, "disagree": 0, "too_close_to_tell": 2}}}, "top_over_the_element_eV": {"count": 6, "r²SCAN's_range": [2.02], "r²SCAN's_standard_error": 0.17, "methods'_agreement_beyond_0.05_eV": {"on_each_member's_sign": {"agree": 6, "disagree": 0}, "on_each_pair's_order": {"agree": 11, "disagree": 0, "too_close_to_tell": 4}}}}, "voids": [{"cell": 1, "took_the_site_of_a_host_atom": "Zr", "doubts": ["Some of these results are doubtful; see the notes after them."], "barrier_eV": {"PBEsol": 1.41, "RPBE": 1.35}, "end_over_start_eV": {"PBEsol": 1.39, "RPBE": 1.34}, "log10_of_the_hop's_rate_per_s": {"100 °C": {"r²SCAN": -7.2, "PBEsol": -6.2, "RPBE": -5.4, "spread": 1.8}, "400 °C": {"r²SCAN": 2.0, "PBEsol": 2.6, "RPBE": 3.0, "spread": 1.0}}, "in_r²SCAN": {"start's_distance_from_the_void_Å": 2.8, "at_the_start": {"neighbours": {"Cu": {"count": 3, "shortest_Å": 2.83, "mean_Å": 3.03}, "Zr": {"count": 11, "shortest_Å": 2.91, "mean_Å": 3.39}}, "charge_e": 1.12, "volume_Å³": 17.9, "moment_μB": 0.0, "cell's_moment_μB": 0.7}, "host_atoms_displaced_over_1_Å_at_the_start": {"Cu": 2, "Zr": 2}, "rise_in_the_cell's_pressure_on_insertion_GPa": 1.98, "estimated_change_at_a_relaxed_volume_eV": {"solution_energy": -0.18, "barrier": -0.03}, "at_the_top": {"neighbours": {"Cu": {"count": 3, "shortest_Å": 3.1, "mean_Å": 3.41}, "Zr": {"count": 10, "shortest_Å": 2.64, "mean_Å": 3.24}}, "charge_e": 0.63, "volume_Å³": 19.2, "moment_μB": 0.0, "cell's_moment_μB": 0.5}, "moving_most_across_the_top": "the guest", "at_the_end": {"neighbours": {"Cu": {"count": 4, "shortest_Å": 3.23, "mean_Å": 3.31}, "Zr": {"count": 9, "shortest_Å": 2.62, "mean_Å": 3.15}}, "charge_e": null, "moment_μB": 0.0, "cell's_moment_μB": 0.7}, "jump_Å": 2.73, "neighbours_left_behind": 7, "other_atoms_that_moved_over_1_Å": ["Zr 1.9", "Cu 1.6", "Zr 1.0"], "band": [[0.0, 0.0], [0.1, 0.09], [0.3, 0.34], [0.4, 0.68], [0.6, 0.79], [0.8, 0.88], [1.1, 0.9], [1.6, 0.96], [2.0, 1.23], [2.4, 1.39], [2.7, 1.34]], "other_bands'_tops_eV": ["1.76", "1.20 (to no well)"], "moved_with_spin": false, "rise_in_the_cell's_pressure_from_start_to_top_GPa": 0.17}, "notes_on_the_results": {"doubts": ["The end lies under 0.05 eV below the top, on the band or in the single points, so the guest may fall straight back."]}}, {"cell": 1, "took_the_site_of_a_host_atom": "Zr", "solution_energy_eV": {"r²SCAN": 0.53, "PBEsol": 0.43, "RPBE": 0.44}, "end_over_start_eV": {"PBEsol": 2.07, "RPBE": 1.95}, "log10_of_the_hop's_rate_per_s": {"100 °C": {"r²SCAN": -23.8, "PBEsol": -22.8, "RPBE": -19.1, "spread": 4.7}, "400 °C": {"r²SCAN": -7.2, "PBEsol": -6.6, "RPBE": -4.6, "spread": 2.6}}, "in_r²SCAN": {"start's_distance_from_the_void_Å": 2.0, "at_the_start": {"neighbours": {"Cu": {"count": 9, "shortest_Å": 2.74, "mean_Å": 2.91}, "Zr": {"count": 7, "shortest_Å": 3.27, "mean_Å": 3.52}}, "charge_e": 1.54, "volume_Å³": 15.1, "moment_μB": 0.0, "cell's_moment_μB": 1.4}, "host_atoms_displaced_over_1_Å_at_the_start": {"Cu": 3, "Zr": 5}, "rise_in_the_cell's_pressure_on_insertion_GPa": 2.01, "estimated_change_at_a_relaxed_volume_eV": {"solution_energy": -0.18, "barrier": -0.1}, "at_the_top": {"neighbours": {"Cu": {"count": 7, "shortest_Å": 2.53, "mean_Å": 2.96}, "Zr": {"count": 7, "shortest_Å": 2.94, "mean_Å": 3.33}}, "charge_e": 1.24, "volume_Å³": 16.1, "moment_μB": 0.0}, "moving_most_across_the_top": "Cu, 2.8 Å from the guest", "at_the_end": {"neighbours": {"Cu": {"count": 5, "shortest_Å": 2.6, "mean_Å": 2.97}, "Zr": {"count": 9, "shortest_Å": 2.95, "mean_Å": 3.31}}, "charge_e": 1.09, "volume_Å³": 16.8, "moment_μB": 0.0}, "jump_Å": 3.22, "neighbours_left_behind": 10, "other_atoms_that_moved_over_1_Å": ["Cu 3.1", "Zr 2.9"], "band": [[0.0, 0.0], [0.1, 0.24], [0.3, 0.73], [0.6, 1.39], [1.1, 2.15], [1.6, 2.58], [2.0, 2.73], [2.4, 2.62], [2.7, 2.53], [3.1, 2.3], [3.2, 2.18]], "other_bands'_tops_eV": ["3.94", "1.85 (to no well)"], "moved_with_spin": false, "rise_in_the_cell's_pressure_from_start_to_top_GPa": 0.47}}, {"cell": 2, "took_the_site_of_a_host_atom": "Zr", "solution_energy_eV": {"r²SCAN": 0.83, "PBEsol": 0.84, "RPBE": 0.74}, "barrier_eV": {"r²SCAN": 1.74, "PBEsol": 1.53, "RPBE": 1.53}, "top_over_the_element_eV": {"r²SCAN": 2.57, "PBEsol": 2.36, "RPBE": 2.27}, "end_over_start_eV": {"PBEsol": 0.84, "RPBE": 0.96}, "log10_of_the_hop's_rate_per_s": {"100 °C": {"r²SCAN": -10.6, "PBEsol": -7.7, "RPBE": -7.8, "spread": 2.9}, "400 °C": {"r²SCAN": 0.1, "PBEsol": 1.7, "RPBE": 1.7, "spread": 1.6}}, "in_r²SCAN": {"start's_distance_from_the_void_Å": 2.5, "at_the_start": {"neighbours": {"Cu": {"count": 7, "shortest_Å": 2.7, "mean_Å": 2.96}, "Zr": {"count": 9, "shortest_Å": 3.22, "mean_Å": 3.55}}, "charge_e": 1.52, "volume_Å³": 16.1, "moment_μB": 0.0}, "host_atoms_displaced_over_1_Å_at_the_start": {"Cu": 1, "Zr": 4}, "rise_in_the_cell's_pressure_on_insertion_GPa": 2.07, "estimated_change_at_a_relaxed_volume_eV": {"solution_energy": -0.2, "barrier": -0.04}, "at_the_top": {"neighbours": {"Cu": {"count": 7, "shortest_Å": 2.71, "mean_Å": 3.13}, "Zr": {"count": 8, "shortest_Å": 3.07, "mean_Å": 3.39}}, "charge_e": 1.31, "volume_Å³": 16.9, "moment_μB": 0.0, "cell's_moment_μB": 1.4}, "moving_most_across_the_top": "Zr, 3.1 Å from the guest", "at_the_end": {"neighbours": {"Cu": {"count": 9, "shortest_Å": 2.84, "mean_Å": 3.17}, "Zr": {"count": 7, "shortest_Å": 2.96, "mean_Å": 3.24}}, "charge_e": 1.16, "volume_Å³": 16.5, "moment_μB": 0.0, "cell's_moment_μB": 1.3}, "jump_Å": 2.43, "neighbours_left_behind": 6, "other_atoms_that_moved_over_1_Å": ["Zr 2.8", "Zr 2.3", "Zr 1.7", "Cu 1.4", "Cu 1.2", "Cu 1.1", "Zr 1.1", "Zr 1.0"], "band": [[0.0, 0.0], [0.1, 0.31], [0.2, 0.8], [0.2, 1.05], [0.3, 0.81], [0.6, 1.05], [0.7, 1.57], [0.9, 1.68], [1.5, 1.72], [2.1, 1.36], [2.4, 1.24]], "other_bands'_tops_eV": ["1.72"], "moved_with_spin": false, "rise_in_the_cell's_pressure_from_start_to_top_GPa": 0.21}}, {"cell": 2, "solution_energy_eV": {"r²SCAN": 1.16, "PBEsol": 1.08, "RPBE": 1.04}, "barrier_eV": {"r²SCAN": 0.87, "PBEsol": 0.98, "RPBE": 0.82}, "top_over_the_element_eV": {"r²SCAN": 2.02, "PBEsol": 2.07, "RPBE": 1.86}, "end_over_start_eV": {"r²SCAN": 0.1, "PBEsol": 0.16, "RPBE": 0.08}, "log10_of_the_hop's_rate_per_s": {"100 °C": {"r²SCAN": 1.2, "PBEsol": -0.4, "RPBE": 1.8, "spread": 2.2}, "400 °C": {"r²SCAN": 6.7, "PBEsol": 5.8, "RPBE": 7.0, "spread": 1.2}}, "in_r²SCAN": {"start's_distance_from_the_void_Å": 1.5, "at_the_start": {"neighbours": {"Cu": {"count": 6, "shortest_Å": 2.55, "mean_Å": 2.9}, "Zr": {"count": 9, "shortest_Å": 2.98, "mean_Å": 3.35}}, "charge_e": 1.36, "volume_Å³": 15.4, "moment_μB": 0.0, "cell's_moment_μB": 1.4}, "host_atoms_displaced_over_1_Å_at_the_start": {"Cu": 1, "Zr": 2}, "rise_in_the_cell's_pressure_on_insertion_GPa": 2.06, "estimated_change_at_a_relaxed_volume_eV": {"solution_energy": -0.19, "barrier": -0.06}, "at_the_top": {"neighbours": {"Cu": {"count": 8, "shortest_Å": 2.59, "mean_Å": 3.09}, "Zr": {"count": 6, "shortest_Å": 3.05, "mean_Å": 3.22}}, "charge_e": null, "moment_μB": 0.0, "cell's_moment_μB": 1.8}, "moving_most_across_the_top": "the guest", "at_the_end": {"neighbours": {"Cu": {"count": 8, "shortest_Å": 2.58, "mean_Å": 2.94}, "Zr": {"count": 7, "shortest_Å": 2.91, "mean_Å": 3.38}}, "charge_e": 1.38, "volume_Å³": 15.3, "moment_μB": 0.0, "cell's_moment_μB": 1.9}, "jump_Å": 2.23, "neighbours_left_behind": 6, "other_atoms_that_moved_over_1_Å": ["Zr 1.4", "Zr 1.3", "Cu 1.3", "Zr 1.2", "Cu 1.1", "Zr 1.1", "Cu 1.1", "Cu 1.0"], "band": [[0.0, 0.0], [0.1, 0.08], [0.4, 0.39], [0.7, 0.71], [1.1, 0.93], [1.5, 0.82], [1.9, 0.47], [2.1, 0.3], [2.2, 0.28], [2.2, 0.31], [2.2, 0.29]], "band's_warnings": ["neb_end_point"], "other_bands'_tops_eV": ["0.93", "0.93", "0.96", "1.41", "1.10 (unfinished)"], "moved_with_spin": false, "rise_in_the_cell's_pressure_from_start_to_top_GPa": 0.29}}, {"cell": 3, "took_the_site_of_a_host_atom": "Cu", "solution_energy_eV": {"r²SCAN": 0.84, "PBEsol": 0.8, "RPBE": 0.79}, "barrier_eV": {"r²SCAN": 1.58, "PBEsol": 1.54, "RPBE": 1.36}, "top_over_the_element_eV": {"r²SCAN": 2.43, "RPBE": 2.15}, "end_over_start_eV": {"r²SCAN": 1.14, "PBEsol": 1.11, "RPBE": 0.88}, "log10_of_the_hop's_rate_per_s": {"100 °C": {"r²SCAN": -8.5, "PBEsol": -7.9, "RPBE": -5.5, "spread": 3.0}, "400 °C": {"r²SCAN": 1.3, "PBEsol": 1.6, "RPBE": 3.0, "spread": 1.7}}, "in_r²SCAN": {"start's_distance_from_the_void_Å": 1.9, "at_the_start": {"neighbours": {"Cu": {"count": 8, "shortest_Å": 2.72, "mean_Å": 3.07}, "Zr": {"count": 7, "shortest_Å": 2.99, "mean_Å": 3.27}}, "charge_e": null, "moment_μB": 0.0, "cell's_moment_μB": 0.2}, "host_atoms_displaced_over_1_Å_at_the_start": {"Cu": 1}, "rise_in_the_cell's_pressure_on_insertion_GPa": 2.11, "estimated_change_at_a_relaxed_volume_eV": {"solution_energy": -0.2, "barrier": -0.05}, "at_the_top": {"neighbours": {"Cu": {"count": 8, "shortest_Å": 2.77, "mean_Å": 2.95}, "Zr": {"count": 8, "shortest_Å": 3.26, "mean_Å": 3.54}}, "charge_e": 1.54, "volume_Å³": 15.7, "moment_μB": 0.0, "cell's_moment_μB": 0.6}, "moving_most_across_the_top": "Cu, 7.7 Å from the guest", "at_the_end": {"neighbours": {"Cu": {"count": 8, "shortest_Å": 2.87, "mean_Å": 2.97}, "Zr": {"count": 7, "shortest_Å": 3.26, "mean_Å": 3.42}}, "charge_e": null, "moment_μB": 0.0, "cell's_moment_μB": 0.4}, "jump_Å": 2.58, "neighbours_left_behind": 6, "other_atoms_that_moved_over_1_Å": ["Zr 3.3", "Cu 3.2", "Cu 1.7", "Zr 1.7", "Cu 1.3", "Zr 1.1", "Cu 1.1"], "band": [[0.0, 0.0], [0.2, 0.22], [0.6, 1.0], [0.8, 1.29], [1.0, 1.44], [1.3, 1.32], [1.5, 1.22], [1.8, 1.36], [2.1, 1.24], [2.3, 1.09], [2.6, 0.93]], "other_bands'_tops_eV": ["1.47", "1.74"], "moved_with_spin": false, "rise_in_the_cell's_pressure_from_start_to_top_GPa": 0.25}}, {"cell": 3, "end_over_start_eV": {"PBEsol": 0.17, "RPBE": -0.02}, "log10_of_the_hop's_rate_per_s": {"100 °C": {"r²SCAN": 0.1, "PBEsol": -2.9, "RPBE": -0.4, "spread": 3.0}, "400 °C": {"r²SCAN": 6.1, "PBEsol": 4.4, "RPBE": 5.8, "spread": 1.7}}, "in_r²SCAN": {"start's_distance_from_the_void_Å": 1.3, "at_the_start": {"neighbours": {"Cu": {"count": 7, "shortest_Å": 2.84, "mean_Å": 3.18}, "Zr": {"count": 9, "shortest_Å": 2.95, "mean_Å": 3.32}}, "charge_e": 1.28, "volume_Å³": 16.6, "moment_μB": 0.0}, "host_atoms_displaced_over_1_Å_at_the_start": {"Cu": 8, "Zr": 3}, "rise_in_the_cell's_pressure_on_insertion_GPa": 1.45, "estimated_change_at_a_relaxed_volume_eV": {"solution_energy": -0.09, "barrier": -0.14}, "at_the_top": {"neighbours": {"Cu": {"count": 6, "shortest_Å": 2.55, "mean_Å": 2.79}, "Zr": {"count": 9, "shortest_Å": 2.93, "mean_Å": 3.52}}, "charge_e": null, "moment_μB": 0.0, "cell's_moment_μB": 1.7}, "moving_most_across_the_top": "Zr, 2.9 Å from the guest", "at_the_end": {"neighbours": {"Cu": {"count": 6, "shortest_Å": 2.66, "mean_Å": 2.87}, "Zr": {"count": 10, "shortest_Å": 3.2, "mean_Å": 3.53}}, "charge_e": 1.51, "volume_Å³": 15.5, "moment_μB": 0.0, "cell's_moment_μB": 1.6}, "jump_Å": 2.35, "neighbours_left_behind": 5, "other_atoms_that_moved_over_1_Å": ["Zr 2.4", "Cu 2.1", "Zr 1.9", "Cu 1.6", "Cu 1.5", "Zr 1.3", "Cu 1.2", "Cu 1.2", "Cu 1.1", "Zr 1.1"], "band": [[0.0, 0.0], [0.1, 0.06], [0.5, 0.42], [1.0, 0.57], [1.6, 0.46], [1.8, 0.36], [1.8, 0.54], [1.9], [2.2, 0.35], [2.4, 0.05], [2.4, -0.21]], "other_bands'_tops_eV": ["0.84", "1.03", "1.05", "1.28 (unfinished)"], "moved_with_spin": false, "rise_in_the_cell's_pressure_from_start_to_top_GPa": 0.81}}], "run_times": ["a search for paths on the learned potential PET-MAD-S 1.6 (101 atoms): 5,068 s on 16 vCPUs (AMD EPYC).", "r²SCAN relaxations and elastic bands in our DFT code, for a guest in a void, 9 runs (101 atoms): 35 to 151 s each on one H100.", "searches for saddles and their ends with a learned potential, and not DFT, 6 runs (101 atoms): 3 to 24 s each on one shared H100.", "searches for lower electronic states, and single points in r²SCAN, PBEsol and RPBE, in our DFT code, 7 runs (100 to 101 atoms): 48 to 340 s each on one H100.", "r²SCAN relaxation of an element's crystal in our DFT code (2 atoms): 22 s on 8 vCPUs (AMD EPYC).", "PBEsol relaxation of an element's crystal in our DFT code (2 atoms): 14 s on 8 vCPUs (AMD EPYC).", "RPBE relaxation of an element's crystal in our DFT code (2 atoms): 13 s on 8 vCPUs (AMD EPYC).", "searches for lower electronic states, and single points in r²SCAN, PBEsol and RPBE, in our DFT code, 2 runs (100 atoms): 63 to 140 s each on one H200."]}